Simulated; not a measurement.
{"formula": "Bi2Te3", "space_group": "R-3m", "property": "relaxed structure and ground state", "method": {"name": "RPBE", "program": "dft", "in_general": "The crystal is relaxed with density functional theory in a plane-wave PAW code, using RPBE, a GGA functional, with spin. DFT starts from a learned potential's guess (PET-MAD or PET-OMat) where that lies near the starting structure, and from the starting structure too where the guess goes far. A few collinear magnetic orders are tried wherever a moment survives, and the relaxation keeps the starting symmetry unless such an order lowers it. All this is at 0 K, for perfectly ordered crystals, without zero-point energy, spin–orbit coupling, a Hubbard U or long-range dispersion forces.", "caveats": ["Spin–orbit coupling, which is left out, may narrow or close this gap. In our tests on 266 insulators with bismuth, pooled over methods from PBE and r²SCAN to hybrids and G₀W₀, it took 0.45 eV off the gap in the median, and up to 1.7."]}, "caution": "Some of these results are doubtful; see the notes after them.", "structure": {"cell": {"a": 4.486, "c": 39.211}, "sites": [["Bi", "6c", 0, 0, 0.3864], ["Te", "3a", 0, 0, 0], ["Te", "6c", 0, 0, 0.2365]], "relaxed_in": "RPBE", "starting_structure": "a measured one from the Crystallography Open Database", "before_relaxation": {"space_group": "R-3m", "cell": {"a": 4.395, "c": 30.44}, "sites": [["Bi", "6c", 0, 0, 0.4005], ["Te", "3a", 0, 0, 0], ["Te", "6c", 0, 0, 0.2097]]}}, "values": {"volume_Å3_per_atom": 45.56, "density_g_per_cm3": 5.84, "formation_energy_eV_per_atom": -0.254, "band_gap_eV": 0.91, "least_direct_gap_eV": 1.2, "magnetic_order": "none"}, "measured": ["Measured at an unlisted temperature: a = 4.395 Å and c = 30.440 Å (Feutelais et al., Materials Research Bulletin, 1993; COD 9012064). The relaxed volume is 34.2% larger. In the measured cell, the relaxed fractional coordinates put every atom within 0.82 Å of its measured place."], "notes_on_the_results": {"notes": ["Relaxed Bi₂Te₃: space group R-3m, 5 atoms in the primitive cell, 45.56 Å³ per atom, 5.84 g/cm³", "Neighbours: Bi has 6 Te (3 at 3.11 and 3 at 3.32 Å) [BiTe₆ octahedron, angles 85 to 92°]. Te1 has 6 Bi at 3.32 Å. Te2 has 3 Bi at 3.11 Å.", "The strongest bonds, judged by their lengths, form layers, and the shortest contact between those is Te–Te at 6.06 Å.", "DFT ends in this structure both from the starting structure and from a learned potential's guess.", "Formation energy: −0.254 eV per atom, from rhombohedral Bi (space group R-3m) and trigonal Te (space group P3_121).", "Magnetism: no moments survive from a start with parallel spins.", "Band gap (RPBE): 0.91 eV, indirect, from a point near k = (0.09, 0.11, 1.44) to Γ. The least direct gap is 1.20 eV, at Γ. Spin–orbit coupling, which is left out, may narrow or close this gap. In our tests on 266 insulators with bismuth, pooled over methods from PBE and r²SCAN to hybrids and G₀W₀, it took 0.45 eV off the gap in the median, and up to 1.7. Here k is in the reciprocal axes of the conventional cell."], "on_the_method": {"caveats": ["Its layers, chains or molecules are all but unbound in this functional, so its volume probably depends on where the relaxation stopped."]}}, "run_times": {"this_calculation": ["RPBE single point, 2 runs (5 atoms, spin-polarised): 6 s (50 k-points) and 10 s (64 k-points) on 4 vCPUs (Intel Xeon).", "RPBE relaxation, 5 runs (5 atoms): from 9 s (169 k-points, 3 steps) to 37 s (121 k-points, 16 steps) on 4 vCPUs (Intel Xeon), summing to 87 s.", "RPBE single point with band energies, 2 runs (5 atoms, 98 k-points): 4 s (bands at 18 k-points) and 8 s (bands at 89 k-points) on 4 vCPUs (Intel Xeon).", "Together these used 7.7 vCPU-minutes."]}}